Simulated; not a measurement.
{"formula": "Ca5Ga2Sb6", "space_group": "Pbam", "property": "electric field gradients and quadrupole couplings", "method": {"name": "r²SCAN+rVV10", "program": "dft", "known_error": "In our tests on 74 crystals, 83 quadrupole couplings of various elements lay typically 10% from the measured ones, and within 25% four times in five, though small ones can be far off."}, "notes": ["The gradients are for atoms at rest. Vzz is the tensor's principal value of largest size. A coupling is the size of eQVzz/h, for the isotope's tabulated quadrupole moment Q (Stone, IAEA, INDC(NDS)-0833, 2021). A site's number counts its element's sites in the structure's order.", "Spin–orbit coupling is left out, which can move the gradients at and beside Sb. In our tests it moved some heavy elements' by next to nothing, and Bi's in Bi₂Se₃ by over half.", "The remaining notes are on the crystal's structure and ground state.", "The ground state's band edges weren't searched for again with spin–orbit coupling, so its gap with that may be too wide. The ground state's two gaps alone don't show whether spin–orbit coupling has inverted the bands."], "caution": "The crystal's structure or ground state is in some doubt; see the notes after the results.", "values": {"sites": {"Ca1": {"Vzz_1e21_V_per_m2": 0.98, "asymmetry": 0.28, "isotope": "43Ca", "quadrupole_coupling_size_MHz": 0.968, "highest_NQR_line_MHz": 0.206}, "Ca2": {"Vzz_1e21_V_per_m2": -1.02, "asymmetry": 0.14, "isotope": "43Ca", "quadrupole_coupling_size_MHz": 1.0, "highest_NQR_line_MHz": 0.215}, "Ca3": {"Vzz_1e21_V_per_m2": 1.54, "asymmetry": 0.45, "isotope": "43Ca", "quadrupole_coupling_size_MHz": 1.52, "highest_NQR_line_MHz": 0.32}, "Ga": {"Vzz_1e21_V_per_m2": 4.45, "asymmetry": 0.19, "isotope": "69Ga", "quadrupole_coupling_size_MHz": 18.4, "highest_NQR_line_MHz": 9.26}, "Sb1": {"Vzz_1e21_V_per_m2": -31.2, "asymmetry": 0.61, "Vzz_axis": "along a", "isotope": "121Sb", "quadrupole_coupling_size_MHz": 409, "highest_NQR_line_MHz": 115}, "Sb2": {"Vzz_1e21_V_per_m2": 37.9, "asymmetry": 0.77, "Vzz_axis": "towards a neighbouring Sb", "isotope": "121Sb", "quadrupole_coupling_size_MHz": 498, "highest_NQR_line_MHz": 137}, "Sb3": {"Vzz_1e21_V_per_m2": 22.2, "asymmetry": 0.36, "Vzz_axis": "towards a neighbouring Ga", "isotope": "121Sb", "quadrupole_coupling_size_MHz": 292, "highest_NQR_line_MHz": 85.3}}}, "structure": {"cell": {"a": 12.056, "b": 13.959, "c": 4.439}, "sites": [["Ca", "2a", 0, 0, 0], ["Ca", "4g", 0.0914, 0.2475, 0], ["Ca", "4g", 0.1726, 0.516, 0], ["Ga", "4h", 0.1704, 0.7113, 0.5], ["Sb", "4g", 0.1624, 0.8219, 0], ["Sb", "4h", 0.0242, 0.4002, 0.5], ["Sb", "4h", 0.1553, 0.0922, 0.5]], "relaxed_in": "r²SCAN+rVV10", "starting_structure": "a calculated one from the Materials Project"}, "ground_state": {"method": "r²SCAN+rVV10", "program": "dft", "energy_above_hull_meV_per_atom": 0, "magnetic_order": "none"}, "notes_on_the_results": {"notes": ["By Löwdin's projections, Sb1's p orbital along the axis of Vzz holds 1.50 electrons, and the two across it 1.13 each on average; Sb2's p orbital along the axis of Vzz holds 0.97 electrons, and the two across it 1.40 each on average; Sb3's p orbital along the axis of Vzz holds 1.16 electrons, and the two across it 1.44 each on average. These counts move charge from anions to cations, so they compare only between sites with like neighbours, and to about 0.03 electron. In our tests such counts followed large changes of a gradient, but not always those of about 10%.", "The remaining notes are on the crystal's structure and ground state.", "In r²SCAN+rVV10, a gap as narrow as this crystal's is often half the real one, or less."]}, "run_times": {"this_property": ["r²SCAN+rVV10 single point with electric field gradients (26 atoms, 81 k-points): 24 s on 16 vCPUs (AMD EPYC).", "r²SCAN+rVV10 single point (26 atoms, 81 k-points): 34 s on 16 vCPUs (AMD EPYC).", "Together these used 15 vCPU-minutes."]}}